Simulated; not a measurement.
{"formula": "HfSi", "space_group": "Pnma", "property": "relaxed structure and ground state", "method": {"name": "r²SCAN", "program": "ABINIT 10.8.3", "in_general": "The crystal is relaxed with density functional theory in ABINIT, a plane-wave PAW code, using r²SCAN, a meta-GGA functional, with spin. DFT starts from a learned potential's guess (PET-MAD or PET-OMat) where that lies near the starting structure, and from the starting structure too where the guess goes far. A few collinear magnetic orders are tried wherever a moment survives, and the relaxation keeps the starting symmetry unless such an order lowers it. All this is at 0 K, for perfectly ordered crystals, without zero-point energy, spin–orbit coupling, a Hubbard U or long-range dispersion forces. ABINIT's PAW files are the JTH set, which was made with PBE."}, "values": {"volume_Å3_per_atom": 16.94, "density_g_per_cm3": 10.12, "formation_energy_eV_per_atom": -0.854, "band_gap_eV": 0.0, "magnetic_order": "none"}, "structure": {"cell": {"a": 6.874, "b": 3.771, "c": 5.228}, "sites": [["Hf", "4c", 0.1754, 0.25, 0.1256], ["Si", "4c", 0.0431, 0.25, 0.6391]], "relaxed_in": "r²SCAN", "starting_structure": "a measured one from the Crystallography Open Database", "before_relaxation": {"space_group": "Pnma", "cell": {"a": 6.889, "b": 3.772, "c": 5.223}, "sites": [["Hf", "4c", 0.178, 0.25, 0.124], ["Si", "4c", 0.04, 0.25, 0.63]]}}, "measured": ["Measured at an unlisted temperature: a = 6.889 Å, b = 3.772 Å and c = 5.223 Å (Russian Metallurgy, page 128, 1969; COD 1538648). The relaxed volume is 0.1% smaller. In the measured cell, the relaxed fractional coordinates put every atom within 0.06 Å of its measured place."], "notes_on_the_results": {"notes": ["Relaxed HfSi: space group Pnma, 8 atoms in the primitive cell, 16.94 Å³ per atom, 10.12 g/cm³", "Neighbours: Hf has 7 Si at 2.70 to 2.88 Å and 6 Hf (2 at 3.33 and 4 at 3.38 Å). Si has 2 Si at 2.45 Å (100° apart) and 7 Hf at 2.70 to 2.88 Å.", "Formation energy: −0.854 eV per atom, from hcp Hf (space group P6_3/mmc) and Si (space group Fd-3m).", "Magnetism: no moments. No lower state came from starting with parallel spins.", "Band gap (r²SCAN): none, as the valence and conduction bands overlap, by at least 0.60 eV. The density of states at the Fermi level, averaged over about 0.1 eV, is 0.19 per eV per atom."]}, "run_times": {"this_calculation": ["ABINIT, r²SCAN single point, 4 runs (8 atoms): from 74 s (168 k-points, light settings) to 3.0 min (168 k-points, spin-polarised, light settings) on 16 vCPUs, summing to 7.6 min.", "The learned potential PET-OMat, finite-difference Hessian to precondition DFT's relaxation, 3 runs (8 atoms): 8 s each on 4 vCPUs (Intel Xeon), summing to 24 s.", "ABINIT, r²SCAN relaxation, 3 runs (8 atoms): from 3.6 min (144 k-points, 3 steps) to 6.9 min (360 k-points, 2 steps) on 16 vCPUs (AMD EPYC), summing to 14 min.", "ABINIT, r²SCAN single point with band energies (8 atoms, 336 k-points, bands at 797 k-points): 16 min on 16 vCPUs (AMD EPYC).", "Together these used 10 vCPU-hours."]}}